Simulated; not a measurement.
{"formula": "RbLiSnS2", "space_group": "C2/m", "property": "spin–orbit splittings at the band edges", "method": {"name": "r²SCAN with spin–orbit coupling", "program": "dft", "known_error": "In our tests on 11 semiconductors with no atom heavier than tellurium, r²SCAN's split-off energies were typically 5% under the measured ones (in Carrier and Wei, arXiv:cond-mat/0403409), while its gaps are usually too narrow, and its spin splittings have had only one test against measurement (Sakano et al., arXiv:1205.3005)."}, "notes": ["The bands, and so the gap, were made self-consistent with spin–orbit coupling, with no atom moved.", "The crystal has an inversion, which with time reversal keeps every level twofold, so no band's spins are split.", "Coordinates of k are in the reciprocal axes of the conventional cell.", "The remaining notes are on the crystal's structure and ground state.", "The gap in r²SCAN+rVV10 is typically 20 to 30% too narrow, by our tests."], "caution": "The crystal's structure or ground state is in some doubt; see the notes after the results.", "structure": {"cell": {"a": 15.264, "b": 3.972, "c": 9.264, "beta": 107.07}, "sites": [["Rb", "4i", 0.1399, 0, 0.2545], ["Li", "4i", 0.2022, 0, 0.9082], ["Sn", "4i", 0.4343, 0, 0.3167], ["S", "4i", 0.1637, 0, 0.6321], ["S", "4i", 0.3653, 0, 1.0339]], "relaxed_in": "r²SCAN+rVV10", "starting_structure": "a calculated one from the Alexandria database"}, "values": {"r²SCAN_gap_without_the_coupling_eV": 1.71, "r²SCAN_gap_with_the_coupling_eV": 1.7, "valence_top_at": "near k = (0, 0.17, 0)", "conduction_bottom_at": "zone-boundary point k = (1, 0, 0)", "valence_spin_splitting_meV": 0, "valence_spin_splitting_coefficient_α_eV_Å": 0, "conduction_spin_splitting_meV": 0, "conduction_spin_splitting_coefficient_α_eV_Å": 0}, "ground_state": {"method": "r²SCAN+rVV10", "program": "dft", "energy_above_hull_meV_per_atom": 30, "magnetic_order": "none"}, "notes_on_the_results": {"notes": ["Without the coupling, neither edge is a threefold level that lies clear of the other bands, so no split-off energy is given.", "The remaining notes are on the crystal's structure and ground state.", "The crystal's relaxation moved far from the starting structure."]}, "run_times": {"this_property": ["r²SCAN single point, 2 runs (10 atoms): 6 s (36 k-points) and 17 s (144 k-points) on 4 vCPUs.", "r²SCAN single point with band energies (10 atoms, 36 k-points, bands at 99 k-points): 5 s on 16 vCPUs (Intel Xeon).", "r²SCAN single point with band energies, 2 runs (10 atoms, 36 k-points): 16 s (bands at 43 k-points) and 17 s (bands at 35 k-points) on 4 vCPUs (Intel Xeon).", "r²SCAN+SOC single point with band energies (10 atoms, 36 k-points, with a search for the band edges over many further k-points): 15 s on 16 vCPUs (Intel Xeon).", "Together these used 9.1 vCPU-minutes."]}}